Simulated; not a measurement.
{"formula": "NbMoSi", "space_group": "Pnma", "property": "optical response and colour of a metal", "method": {"name": "r²SCAN", "program": "dft", "known_error": "In our tests on 21 metals, its reflectance near 633 nm missed the measured one by 4 percentage points in the median, but by 19 to 28 in copper, TiN and AuAl₂, and in an earlier test by 38 in VN."}, "notes": ["The spectrum is that of independent particles, without local fields or spin–orbit coupling. The free electrons' damping isn't calculated, but taken as 0.1 eV. The transitions between bands are smeared by 0.1 eV, and their lifetimes, which would smooth peaks and dips, are left out.", "A reflectance is a flat surface's at normal incidence, and the colour is that of its mirror reflection in daylight. They and ε are means over polarisations. The film is free-standing and has that mean ε, and the sunlight is AM1.5G. The sphere is far smaller than the wavelength, and a value for a range is a mean over photon energy. The dip is the lowest clear local minimum from 390 to 750 nm, and its place is only rough.", "The lowest plasmon is taken as the first energy at which ε₁ rises through zero with an ε₂ under 2, or under 5 if that zero is sharp. The strongest peak of energy loss can lie far higher. Over 8 eV ε₁ often grazes zero, so the plasmon can be many eV wide, and another zero could have counted. Its energy hasn't been tested against measurement."], "structure": {"cell": {"a": 6.788, "b": 3.393, "c": 8.066}, "sites": [["Nb", "4c", 0.0389, 0.25, 0.1635], ["Mo", "4c", 0.137, 0.25, 0.5627], ["Si", "4c", 0.2555, 0.25, 0.8593]], "relaxed_in": "r²SCAN", "starting_structure": "a calculated one from the Open Quantum Materials Database"}, "values": {"unscreened_plasma_energy_of_free_electrons_eV": 3.83, "least_unscreened_plasma_energy_over_polarisations_eV": 3.32, "polarisation_of_plasmon_and_onset": "along a", "lowest_plasmon_eV": 21.39, "interband_onset_eV": null, "reflectance_percent": {"450 nm": 52, "550 nm": 54, "633 nm": 53, "650 nm": 53}, "permittivity_at_633_nm": {"ε1": 4.6, "ε2": 23}, "dip_in_reflectance": {"wavelength_nm": 410, "reflectance_percent": 49}, "interband_ε2": {"0.5 eV": 87, "0.75 eV": 52, "1 eV": 36, "1.25 eV": 27, "1.5 eV": 27, "2 eV": 23, "3 eV": 18, "5 eV": 11}, "colour_CIELAB": {"L*": 78, "a*": -1, "b*": 1, "C*": 2}, "sunlight_absorbed_by_an_opaque_piece_percent": 41, "daylight_through_a_10_nm_film_percent": 19, "width_of_hyperbolic_range_eV": 0.0, "absorption_of_a_small_sphere_in_water_um2_per_um3": {"400 to 700 nm": 11, "700 to 1350 nm": 5.0}, "mean_interband_ε2_from_800_to_2500_nm": 42}, "ground_state": {"method": "r²SCAN", "program": "dft", "energy_above_hull_meV_per_atom": 56, "magnetic_order": "none"}, "notes_on_the_results": {"notes": ["The free electrons' plasma energy is 3.83 eV (4.5 along a, 3.3 along b and 3.6 along c). The plasmon is given for light polarised along a, where the crystal conducts best. That polarisation's ε₁ first rises through zero at 1.68 eV, but with an ε₂ of 20 that is too damped to count as a plasmon. The lowest zero that is sharp, or has little loss, is the plasmon at 21.39 eV.", "For light polarised along a, the ε₂ of the transitions between bands is already over 1 at 0.3 eV, the lowest energy that is looked at, so no onset is given. A clear window, in which it stays under 1 just above the plasmon, is looked for only where the plasmon lies under 5 eV.", "At 633 nm, depending on the polarisation, it reflects 50% along a, 53% along b and 56% along c, a contrast of 6 points.", "The absorption of a small sphere of it in water has no strong, clear peak between 0.5 and 5 eV, but rises to 49 μm² per μm³ by 5 eV. The sphere's plasmon needs ε₁ near −3.5 and a small ε₂.", "From 2.25 eV to 2.85 eV, ε₁ is negative for one polarisation and positive for another, and that is the widest of several such stretches. But to count as hyperbolic it has to be larger in size than ε₂ in both, and no such range is 0.05 eV wide. Within that stretch it comes nearest at 2.68 eV, where ε is 3.8 + 21i along a, 2.4 + 21i along b and −2.2 + 19i along c.", "The remaining notes are on the crystal's structure and ground state.", "The crystal lies 56 meV per atom above another structure of this formula, one from OQMD in space group P-62m."]}, "run_times": {"this_property": ["r²SCAN single point with independent-particle optics (12 atoms, 320 k-points, 160-point k-mesh for the optics, 161 bands, k·p interpolation between the k-points): 1.8 min on 4 vCPUs (Intel Xeon)."]}}